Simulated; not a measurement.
{"formula": "Sb2Se2S", "space_group": "R-3m", "property": "surface energy and band edges", "of": {"face": "(0 0 0 1)", "termination": "Se, with Sb at 1.56 Å beneath it as cut"}, "method": {"name": "r²SCAN+rVV10 on a slab, with HSE06 for the band edges that are marked so", "program": "dft", "known_error": "In our tests on ten faces, ionisation energies were on average 0.4 eV off in HSE06 and 0.8 in r²SCAN, and up to 1.1 and 1.7 too low (MgO), and seven faces' affinities 0.3 and 0.4 eV off on average, and up to 0.9 and 1.2; the surface energy is untested."}, "notes": ["Layers, chains or molecules can stay where the learned potential left them, with forces under the limit, so the outer atoms' moves are unsure.", "The cut breaks no bond between nearest neighbours.", "The slab is bare and stoichiometric. A learned potential (PET-OMat) chose its cut and starting positions, from which r²SCAN+rVV10 relaxed it, with its middle held. A reconstruction may have been missed.", "The remaining notes are on the crystal's structure and ground state.", "With spin–orbit coupling a gap in r²SCAN+rVV10 is usually too narrow, so it needn't be nearer the real one than the gap without."], "caution": "Some of these results are doubtful; see the notes after them.", "structure": {"cell": {"a": 3.984, "c": 28.56}, "sites": [["Sb", "6c", 0, 0, 0.395], ["Se", "6c", 0, 0, 0.2169], ["S", "3a", 0, 0, 0]], "relaxed_in": "r²SCAN+rVV10", "starting_structure": "a calculated one from the Alexandria database", "slab": {"atoms": 15, "thickness_A": 28.6, "surface_cell": {"a": 3.98, "b": 3.98, "gamma": 120.0}}}, "values": {"surface_energy_J_per_m2": 0.16, "cleavage_energy_meV_per_A2": 20.1, "ionisation_energy_eV": 5.07, "electron_affinity_eV": 4.96, "ionisation_energy_hse06_eV": 5.18, "electron_affinity_hse06_eV": 4.88, "gap_at_face_eV": 0.12, "tensile_surface_stress_averaged_over_directions_N_per_m": 0.1, "outer_atoms_move_out_from_slab_middle_A": {"Se": 0.0}}, "ground_state": {"method": "r²SCAN+rVV10", "program": "dft", "energy_above_hull_meV_per_atom": 24, "magnetic_order": "none"}, "notes_on_the_results": {"notes": ["The values leave out spin–orbit coupling, which takes the crystal's gap from 0.12 to 0.00 eV, and can move both band edges. If it inverts the bands, the real face may have states that cross the gap.", "The remaining notes are on the crystal's structure and ground state.", "Learned potentials relaxed some other structures of this formula and put them higher, and DFT didn't calculate them, so one may still be lower.", "In r²SCAN+rVV10, a gap as narrow as this crystal's is often half the real one, or less."]}, "run_times": {"this_property": ["The learned potential PET-OMat, first guess at the structure, which DFT may not use (5 atoms): 13 s on 4 vCPUs (AMD EPYC).", "The learned potential PET-OMat, screening and relaxations of candidate slabs, 3 runs (at most 128 atoms): from 46 s (1 face) to 2.8 min (14 faces) on 16 vCPUs (AMD EPYC), summing to 4.3 min.", "r²SCAN+rVV10 relaxation in a fixed cell (10 atoms, 36 k-points, cell with vacuum, 5 steps): 14 s on 4 vCPUs (AMD EPYC).", "r²SCAN+rVV10 relaxation in a fixed cell, 3 runs (cell with vacuum): from 9 s (15 atoms, 36 k-points, 2 steps) to 1.9 min (30 atoms, 12 k-points, 19 steps) on 16 vCPUs (AMD EPYC), summing to 3.3 min.", "r²SCAN+rVV10 single point, 6 runs: from 7 s (10 atoms, 25 k-points, cell with vacuum) to 23 s (5 atoms, 272 k-points) on 4 vCPUs (AMD EPYC), summing to 82 s.", "r²SCAN+rVV10 single point, 2 runs (30 atoms, cell with vacuum): 25 s (24 k-points) and 27 s (16 k-points) on 16 vCPUs (AMD EPYC).", "r²SCAN+rVV10 single point with band energies (15 atoms, 64 k-points, bands at 16 k-points, cell with vacuum): 10 s on 16 vCPUs (AMD EPYC).", "r²SCAN+rVV10 single point with band energies, 2 runs (5 atoms, bands at 1 k-point): 6 s (121 k-points) and 7 s (169 k-points) on 4 vCPUs (AMD EPYC).", "HSE06 single point with band energies, 3 runs (5 atoms, 121 k-points, bands at 3 k-points): 15 to 20 s each on 16 vCPUs, summing to 51 s.", "HSE06 single point (10 atoms, 25 k-points, cell with vacuum): 34 s on 16 vCPUs (AMD EPYC).", "Together these used 2.8 vCPU-hours.", "These runs were for 3 cuts of its faces together."]}}